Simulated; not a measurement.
{"formula": "AgN2Br", "space_group": "Amm2", "property": "relaxed structure and formation energy", "method": {"name": "r²SCAN+rVV10", "program": "dft", "known_error": "On layered crystals in our tests, it missed measured formation enthalpies by 0.08 eV per atom and volumes by 1.9% on average. Its competing phases and elements may have used any of our builds. Put on one zero, their energies agreed within 0.13 meV per atom in nine of ten, but about one magnetic run in fifty ended in another state."}, "notes": ["The hull is built from a list of measured and predicted phases of these elements, in the same method. Most of those were relaxed by a learned potential and then loosely by DFT, which in a few left the potential's cell as it was.", "In our tests the cohesive energies of 22 transition metals missed by 0.4 eV per atom on average, and a compound carries its elements' errors in proportion.", "A label such as N1 counts that element's sites, in the structure's order.", "The formation energy is relative to fcc Ag, N₂ molecules and solid Br₂.", "Our list of phases has no other structure of this formula, so none was compared.", "r²SCAN+rVV10 puts Cu's and Ag's filled d levels too high, so such a compound's gap is typically 0.6 to 1.1 eV too narrow, and can close."], "values": {"formation_energy_eV_per_atom": -0.143, "energy_above_hull_meV_per_atom": 98, "cohesive_energy_eV_per_atom": 3.7, "band_gap_eV": 2.37, "gap_is_direct": true, "least_direct_gap_eV": 2.37, "density_g_per_cm3": 3.68, "volume_Å3_per_atom": 24.36, "magnetic_order": "none", "dimensions_of_bonding": 2, "is_polar": true, "nearest_neighbours_Å": {"N–N": 1.1, "Ag–Br": 2.6}, "neighbours": {"Ag": "3 Br at 2.60 Å [AgBr₃ trigonal plane]", "N1": "1 N at 1.10 Å", "N2": "1 N at 1.10 Å", "Br": "3 Ag at 2.60 Å"}, "lowest_mixture_of_other_formulas": [{"formula": "N2", "space_group": "P4_2/mnm", "share_of_atoms": 0.5, "formation_energy_eV_per_atom": -0.047, "structure_is_from": "the Materials Project"}, {"formula": "AgBr", "space_group": "Fm-3m", "share_of_atoms": 0.5, "formation_energy_eV_per_atom": -0.436, "structure_is_from": "the Materials Project"}], "energy_above_that_mixture_meV_per_atom": 98}, "structure": {"cell": {"a": 5.541, "b": 4.583, "c": 7.673}, "sites": [["Ag", "2a", 0, 0, 0], ["N", "2b", 0.5, 0, 0.2006], ["N", "2b", 0.5, 0, 0.3433], ["Br", "2a", 0, 0, 0.6611]], "relaxed_in": "r²SCAN+rVV10", "before_relaxation": {"source": "a calculated one from the Alexandria database", "space_group": "P1", "cell": {"a": 4.539, "b": 4.569, "c": 7.564, "alpha": 81.2, "beta": 88.81, "gamma": 60.32}, "sites": [["Ag", "1a", 0, 0, 0], ["N", "1a", 0.7495, 0.4884, 0.4573], ["N", "1a", 0.8752, 0.2468, 0.5557], ["Br", "1a", 0.333, 0.3339, 0.0118]]}}, "notes_on_the_results": {"notes": ["DFT reaches this structure both by itself and after a learned potential has taken the relaxation's first steps. No distortion of lower symmetry was looked for, except any that an order of spins or orbitals brings, so the crystal may be unstable against one.", "The crystal's relaxation began in space group P1 with 4 atoms in the primitive cell, and ended within 0.03 Å of the higher symmetry of space group Amm2.", "Through its 3 Br, Ag shares corners with 6 Ag (Ag–Br–Ag 118 to 123°). That count leaves out N.", "The strongest bonds, judged by their lengths, form layers and separate N₂ groups, and the shortest contact between those is Ag–N at 3.17 Å.", "No moments survive from a start with parallel spins.", "The band gap is direct, at Γ. The valence bands are as high at the zone-boundary point k = (0.5, 0, 0), to within 0.01 eV. Here k is in the reciprocal axes of the conventional cell."]}, "run_times": {"relaxation_and_ground_state": ["The learned potential PET-MAD, first guess at the structure, which DFT may not use (4 atoms): 12 s on 4 vCPUs (AMD EPYC).", "r²SCAN+rVV10 single point, 2 runs (4 atoms, spin-polarised): 9 s (90 k-points) and 9 s (75 k-points) on 4 vCPUs (Intel Xeon).", "r²SCAN+rVV10 relaxation, 5 runs (4 atoms): from 12 s (100 k-points, 4 steps) to 53 s (100 k-points, 11 steps) on 4 vCPUs (Intel Xeon), summing to 2.4 min.", "r²SCAN+rVV10 relaxation (4 atoms, 432 k-points, 4 steps): 11 s on 16 vCPUs (Intel Xeon).", "r²SCAN+rVV10 single point with band energies, 2 runs (4 atoms, 100 k-points): 7 s (bands at 17 k-points) and 15 s (bands at 325 k-points) on 4 vCPUs (Intel Xeon).", "Together these used 16 vCPU-minutes."]}}